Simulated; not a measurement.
{"what": "Modifying a surface, as before an etch: NH₂ replaced by F, on GaN(0001), with NH₂ on three in four of the top Ga atoms and NH₃ on the rest", "coverage": "1 exchange in the cell, which is 1.0 per nm², or 1/12 for each (1×1) cell of the unreconstructed face", "series": "The coverage changes, through 1, 3, 6 and 9 in the cell.", "method": "Plane-wave PAW DFT in our DFT code, with a smooth cutoff centred on 570 eV, a Γ-centred 2×2 mesh, a dipole correction, and Gaussian smearing of 0.02 eV, extrapolated to zero. Slabs and gases were relaxed in r²SCAN+rVV10. RPBE, rev-vdW-DF2 and HSE06 are single points on the r²SCAN+rVV10 structures and lattice, and of those only rev-vdW-DF2 has dispersion. The cell keeps the untreated lattice, so a modified layer can be strained. Energies have no zero-point, thermal or spin–orbit terms, and none is a barrier. Each slab's energy had a search for lower electronic states, spin-polarised ones included (a lighter one in HSE06). Each gas is the lowest of a few shapes, in each functional's own lowest spin, which needn't be the measured ground state.", "starting_surface": "Ga₄₈H₃₆N₆₀, over 104.9 Å². The slab was cut from the bulk crystal, with 4 bilayers, and H on three in four of the back's N atoms, which fills its bands. The lowest 2 bilayers and those H are held. The best arrangements from annealing with the learned potential PET-MAD-S were at most 0.01 eV lower in DFT. The slab is undoped, so the field of the crystal's spontaneous polarisation isn't screened by carriers.", "search": "Basin hopping with short anneals, on the learned potentials PET-MAD-XS and PET-MAD-S (1.6), which have no spin, tried 4,341 structures, with the added atoms on the surface, in its bonds and beneath it. The lowest structures on like materials and with other added elements were also tried here, first on a learned potential. The surface's own atoms could move, but none was added or lost beyond the exchange, which fixes only the net composition. A structure didn't count if a molecule had come off (but for a hydride that hydrogen bonds hold), if two like added atoms had bonded, if one lay among the held atoms, or if it stood over 6 Å above the starting top. DFT calculated 17 of them and relaxed 12, with PET-MAD-S choosing the optimiser's steps. The lowest in this cell needn't be the real surface's form, nor one that it can reach.", "known_errors": "This surface's values haven't been checked against measurements. On elemental metals, r²SCAN+rVV10 overbound 14 measured adatoms by a mean 12% of their bonds (0.41 eV), and RPBE erred by 5%. Against nine measured enthalpies of reactions among main-group gases, the bare electronic energies were off by a mean 2% (0.16 eV) in r²SCAN+rVV10, 8% in RPBE, 5% in rev-vdW-DF2 and 2% in HSE06. Against four of tungsten's fluorides, which also lack spin–orbit coupling, r²SCAN+rVV10 overbound by a mean 7% (0.9 eV). Removal energies haven't been checked against measurements, and aren't etch rates. They can jump by several eV between coverages, with how well the hole heals. Of about 1,600 whose remaining atoms another calculation also reached, a fifth were over 10% lower with the rest in its lowest known form. RPBE's removal energies can be far below the others'. In one test each on Si, TiN and HfO₂, relaxing the slabs in RPBE at its own volume raised them by 1, 5 and 19% (up to 0.65 eV), which closed under a fifth of that difference. A second search, twice as hard and from another seed, ended over 0.05 eV a cell above or below the first in 3 of 78 plain overlayers, and in 33 of 76 rebuilt layers. Those 33 differed by a median 3% of the mean reaction energy (0.04 eV), and four by over 10%. On the same structures and one k-point, VASP differed from our DFT code by a mean 0.7% in both 173 reaction energies (0.01 eV) and 100 removal energies (0.03 eV).", "lowest_structure_in_r²SCAN+rVV10": "The added atoms lie on the surface, and break none of its back bonds.", "reaction_energies_eV (negative is downhill)": [{"reaction": "NH₂(surface) + HF(g) → F(surface) + NH₃(g)", "mean_from_the_starting_surface": {"r²SCAN+rVV10": -1.29, "RPBE": -1.54, "rev-vdW-DF2": -1.25, "HSE06": -1.35}, "methods_on_its_sign": "they agree"}, {"reaction": "NH₂(surface) + 1/2 F₂(g) → F(surface) + 1/2 N₂(g) + H₂(g)", "mean_from_the_starting_surface": {"r²SCAN+rVV10": -3.11, "RPBE": -3.43, "rev-vdW-DF2": -3.12, "HSE06": -3.14}, "methods_on_its_sign": "they agree"}], "the_modified_layer": {"about": "All in r²SCAN+rVV10, as means over each group. For the surface's own atoms, two numbers are the values before and after the modification. Bonds are judged by distance. A back bond joins two of the starting surface's atoms, other than H and terminal groups, and counts as broken once it's 25% longer or another atom has gone into it. ICOHP (more negative for a stronger covalent bond, and not a bond energy) and the bond order ICOBI come from our DFT code's own, still provisional projection, and compare only between bonds of the same elements. Bader's charges are left out where their basins are in doubt. Löwdin's depend on the projection, and show only trends.", "added_atoms": [{"atoms": "1 F, bonded to 1 Ga", "height_over_those_Å": 1.85, "Bader_charge_e": -0.8, "Löwdin_charge_e": -0.55, "F–Ga": {"length_Å": 1.851, "ICOHP_eV": -5.89, "ICOBI": 0.52}}], "lowest_and_highest_added_atom_over_the_starting_top_Å": [-0.69, -0.69], "mean_distance_to_the_nearest_like_added_atom_Å": {"F": 11.01}, "the_surface's_atoms": [{"atoms": "1 Ga, bonded to 1 F of the added atoms", "rise_Å": -0.11, "Bader_charge_e": [1.67, 1.76], "change_of_Löwdin_charge_e": 0.11, "back_bonds_an_atom": {"before": 3.0, "kept": 3.0}, "kept_back_bonds": {"to": "N", "length_Å": [1.949, 1.921], "ICOHP_eV": [-5.63, -5.98], "ICOBI": [0.662, 0.695]}}], "broken_back_bonds_in_the_cell": 0}, "levels_eV": {"about": "The edges are the highest filled and lowest empty levels on the mesh, from the vacuum over the top face. The whole slab's are often states of its untreated back, so the upper half's take only levels with a third or more of their weight above about the starting slab's middle, and can jump by 1 eV or more as a level crosses that share. They are a thin slab's, which may be surface states, and aren't the bulk's ionisation energy or electron affinity.", "edges": {"r²SCAN+rVV10": {"before": {"whole_slab": [-5.29, -2.61], "upper_half": [-5.29, -1.78]}, "after": {"whole_slab": [-5.48, -2.81], "upper_half": [-5.48, -1.97]}}, "HSE06": {"before": {"whole_slab": [-5.84, -2.39], "upper_half": [-5.84, -1.61]}, "after": {"whole_slab": [-6.04, -2.6], "upper_half": [-6.04, -1.8]}}}, "rise_of_the_vacuum_level_over_the_held_atoms'_potential": {"r²SCAN+rVV10": 0.2, "RPBE": 0.19, "rev-vdW-DF2": 0.19, "HSE06": 0.21}}, "other_structures": {"others_that_r²SCAN+rVV10_relaxed_to_within_0.01_to_0.2_eV_a_cell": 2, "some_with_other_sites_or_bonds (which needn't be the next lowest)": [{"r²SCAN+rVV10_energy_above_this_one_eV_a_cell": 0.63, "added_atoms": "1 F bonded to 1 Ga. Broken bonds of the surface's own: 3."}]}, "structure": {"about": "Relaxed in r²SCAN+rVV10, in Cartesian Å, and without its 81 deepest atoms.", "cell": [[11.006, 0.0, 0.0], [-5.503, 9.531, 0.0], [0.0, 0.0, 31.0]], "added": ["F 10.09 1.54 13.14"], "others": ["H 6.75 3.19 13.85", "H 2.49 3.08 13.82", "H 3.78 4.87 13.74", "H -3.01 6.85 13.72", "H 5.38 5.07 13.72", "H -3.82 8.68 13.71", "H 7.86 0.70 13.71", "H 1.98 8.66 13.70", "H 1.11 6.83 13.69", "H 4.58 8.79 13.69", "H 1.19 0.68 13.67", "H -1.72 8.37 13.66", "H -0.12 8.41 13.64", "H -0.05 4.44 13.64", "H 1.92 5.45 13.64", "H -1.75 4.42 13.63", "H 8.26 2.60 13.62", "H 0.96 2.61 13.62", "H 7.32 5.41 13.61", "H 3.73 1.08 13.60", "H 5.43 1.04 13.59", "H 4.63 2.55 13.58", "H 5.42 7.34 13.57", "H 3.71 7.34 13.56", "H -0.91 5.90 13.53", "N 7.21 0.03 13.32", "N 1.91 0.05 13.31", "N 1.96 6.42 13.31", "N 7.19 6.38 13.31", "N 4.63 4.51 13.31", "N 1.65 3.29 13.31", "N -0.91 7.86 13.31", "N 7.59 3.30 13.30", "N 4.57 7.85 13.29", "N 4.59 1.55 13.28", "N -0.90 4.89 13.28", "Ga 7.35 3.19 11.42", "Ga 7.32 0.00 11.42", "Ga 4.59 4.75 11.41", "Ga 1.83 3.18 11.41", "Ga 1.83 0.00 11.41", "Ga 1.84 6.36 11.40", "Ga 7.33 6.35 11.40", "Ga -0.92 7.94 11.40", "Ga -0.91 4.78 11.29", "Ga 4.58 1.58 11.29", "Ga 4.59 7.93 11.29", "Ga -0.91 1.58 11.29", "N 6.42 4.76 10.75", "N 0.92 7.95 10.74", "N 6.43 1.60 10.74", "N 3.65 3.18 10.74", "N 0.92 1.59 10.73", "N 3.67 6.34 10.73", "N -1.82 3.18 10.73", "N 3.66 9.53 10.73", "N -4.58 7.95 10.72", "N -1.84 6.36 10.72", "N -1.84 9.52 10.72", "N 0.93 4.77 10.72"]}, "run_times": ["r²SCAN+rVV10 relaxation of the starting surface in our DFT code, with other functionals' single points (144 atoms): 469 s on 16 vCPUs (AMD EPYC).", "r²SCAN+rVV10 relaxations of a gas in our DFT code, with other functionals' single points, 5 runs (2 to 4 atoms): 29 to 1,851 s each on 8 vCPUs (AMD EPYC).", "r²SCAN+rVV10 relaxations with the treatment undone, in our DFT code (144 atoms): 862 s on 16 vCPUs (Intel Xeon).", "HSE06 single points in our DFT code, from r²SCAN+rVV10's states, 2 runs (142 to 144 atoms): 39 to 55 s each on one H100.", "basin hopping on the learned potentials PET-MAD-XS and PET-MAD-S (1.6), 2 runs (142 atoms): 1,829 to 1,914 s each on 16 vCPUs (AMD EPYC).", "r²SCAN+rVV10 relaxations of a coverage's candidates in our DFT code, with other functionals' single points, 2 runs (142 atoms): 738 to 6,606 s each on 16 vCPUs (Intel Xeon).", "relaxations with a learned potential, and not DFT, 3 runs (142 atoms): 1 s each on one shared H100.", "a look for atoms to remove, on the learned potential PET-MAD-S (1.6): 1 s on 16 vCPUs (AMD EPYC)."]}